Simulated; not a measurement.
{"material": "amorphous SiO₂/largely crystalline HfO₂ with an oxide layer of 75% U and 25% Be", "family": "dipole layers between amorphous silica and largely crystalline hafnia", "design": {"dopant": "Be", "codopant": "U", "share": 75}, "added_cations_1e14_per_cm2": {"Be": 1.81, "U": 5.44}, "method": "Learned potentials made this structure. NEP89 quenched the two films, and PET-MAD relaxed them, and then, with every mass set to 25 u, melted the middle of the stack at 5000 K, held it at 3200 K for 4.5 ps, cooled it to 1400 K in 9 ps and then to 100 K, and relaxed it. r²SCAN at 500 eV (PAW, Γ point, dipole correction) then relaxed it for up to 12 steps, towards 0.12 eV/Å. Atoms tagged 0 stayed where the potentials put them, and those tagged 2 moved as one body. The undoped stacks' and crystalline oxides' values were calculated beforehand in the DFT code, with the same PAW files. A threshold shift is the vacuum step of a blank, which is the same stack with a layer of HfO₂, less this stack's.", "check_against_measurements": "This method missed its check: for six elements, differences between mean shifts were 0.32 V off, where 0.25 was allowed and predicting no change gives 0.44. That supports a large change's direction, and not its size. The other quantities are unchecked. No measured shift was compared for Be. No measured shift was compared for U.", "limits": "There is no silicon channel, gate metal or fixed charge, and the layer was put at the interface by hand. The potentials have no explicit long-range electrostatics. PET-MAD's energies favour large dipoles more than r²SCAN's do, so it probably exaggerates differences between layers. The slab's free faces can set its gap. The melt's height is fixed by an assumed volume for each oxide, which the added thickness mostly repeats.", "note": "This is one small glass. Its step scatters from glass to glass by 0.6 to 1.2 V, depending on the layer, so only the mean of many is a prediction. A state's shares are as the DFT code divides it among the atoms, and another division would give other shares.", "zero_of_the_shifts": "The blank only adds HfO₂ to HfO₂, which should shift nothing, yet its vacuum step lies 0.26 ± 0.05 V from that of the stack with no layer, for an unknown cause. So the zero of these shifts is unsure by about that much, and those from the blank were mostly more negative than the measured ones. This layer's mean shift is negative from the blank and positive from the stack with no layer, so the calculation doesn't show which way it moves a threshold.", "threshold_shift_of_all_cells_V": {"mean": -0.044, "standard_error": 0.062, "cells": 123, "mean_from_the_stack_with_no_layer": 0.228}, "r2SCAN": {"vacuum_step_hafnia_less_silica_eV": -1.888, "slab_gap_eV": 1.681, "highest_filled_state_shares": {"O": 0.74, "Si": 0.02, "Hf": 0.0, "U": 0.24, "Be": 0.0}, "lowest_empty_state_shares": {"O": 0.11, "Si": 0.0, "Hf": 0.01, "U": 0.88, "Be": 0.0}, "threshold_shift_V": 0.296, "largest_force_left_eV_per_angstrom": 0.118, "dopants": {"Be": {"effective_coordination_number": 3.44, "oxygen_bond_angstrom": 1.59, "share_of_its_oxygens_on_Si": 0.43, "share_of_its_oxygens_on_Hf": 0.86}, "U": {"effective_coordination_number": 3.96, "oxygen_bond_angstrom": 1.987, "share_of_its_oxygens_on_Si": 0.23, "share_of_its_oxygens_on_Hf": 0.54}}, "Si_O_Si_bridges": 43, "oxygens_on_one_Si": 10, "O_O_bonds": 0}, "structure_from_the_learned_potentials": {"cell_angstrom": [10.5, 10.5, 30.0], "elements": "O O O Si O Si O Si O O O Si Si O Si O Si O O Si O O O Si Si O O O Si Si O Si O Si O Si O Si O Si O O Si O Si O O O O Si O O O O O O O O O O Si O Si O Si O O O O O Si O O O O O Hf O Hf Hf Hf Hf O O O O Hf O O Hf O O Hf O O Hf O O Hf O O O Hf O O O O Hf O Hf Hf O O O Hf O Hf O Hf O Hf O O Hf O O O O O O O O O O Hf Hf O Hf O Hf O O Hf O O U O O O U U O O U Be Be O O U U O O O O O O O O O O O O", "tags": "0001011001011100000101101101110001101010100110110100101011000011010100011111211122112121222222122211211121212212221112121112222121121121221221121111111111111111111111111111", "positions_angstrom": [[5.747, 2.725, 7.691], [1.735, 3.892, 5.722], [0.318, 4.396, 7.869], [6.226, 3.113, 9.186], [6.294, 5.914, 7.551], [5.291, 4.109, 11.76], [2.148, 4.447, 9.855], [0.259, 4.372, 6.241], [9.318, 0.576, 5.461], [6.522, 4.888, 12.439], [5.131, 6.697, 5.455], [9.592, 9.79, 10.736], [0.703, 4.957, 9.344], [3.799, 4.676, 12.047], [8.843, 1.992, 6.121], [10.344, 5.91, 5.838], [7.461, 5.685, 8.653], [9.013, 8.357, 6.1], [1.593, 8.544, 7.825], [6.927, 8.088, 10.648], [6.5, 4.325, 5.5], [5.557, 8.865, 9.981], [9.731, 10.131, 12.308], [5.953, 2.95, 6.102], [1.401, 8.075, 9.366], [6.84, 7.806, 12.194], [3.918, 0.04, 8.687], [10.085, 4.398, 10.403], [10.218, 3.861, 11.955], [4.195, 8.861, 9.083], [9.634, 3.344, 5.631], [9.035, 6.769, 6.302], [1.346, 0.962, 8.493], [2.58, 3.856, 11.317], [6.03, 10.4, 12.504], [6.416, 5.857, 5.922], [0.376, 8.924, 10.256], [2.049, 9.017, 6.342], [6.198, 1.665, 9.94], [10.226, 0.905, 8.524], [7.12, 6.651, 9.892], [4.352, 7.884, 7.794], [3.193, 3.701, 6.45], [0.84, 6.57, 9.343], [7.705, 4.96, 13.548], [0.735, 9.336, 5.485], [2.924, 8.306, 9.934], [9.406, 5.981, 16.955], [9.304, 1.963, 7.69], [6.888, 0.093, 13.831], [8.743, 6.346, 7.875], [9.842, 10.011, 7.797], [9.948, 2.293, 12.189], [4.4, 3.028, 5.537], [8.212, 9.047, 10.333], [3.531, 5.275, 6.931], [5.329, 4.098, 10.116], [8.297, 3.657, 17.206], [7.236, 1.981, 5.786], [2.794, 10.474, 6.45], [9.833, 9.723, 6.197], [7.792, 6.409, 5.347], [9.6, 1.033, 13.139], [2.066, 5.745, 16.064], [3.943, 6.858, 6.558], [9.673, 0.751, 10.01], [7.516, 4.09, 8.97], [9.149, 4.68, 12.857], [2.828, 7.73, 5.744], [3.059, 2.506, 7.573], [2.815, 0.906, 7.802], [3.597, 3.304, 19.325], [9.146, 0.271, 20.971], [4.06, 8.148, 19.129], [5.682, 5.514, 20.652], [7.492, 8.151, 19.199], [0.474, 5.576, 24.222], [6.141, 0.515, 15.228], [7.3, 9.482, 16.552], [0.245, 1.664, 20.509], [2.225, 8.24, 23.118], [7.472, 5.577, 24.222], [7.316, 5.384, 18.734], [3.477, 2.972, 16.668], [7.474, 6.829, 22.639], [1.095, 5.719, 18.384], [9.223, 8.24, 23.121], [9.401, 5.503, 20.17], [7.471, 4.105, 22.835], [5.72, 2.989, 23.125], [0.472, 9.355, 22.835], [9.221, 4.429, 24.65], [7.474, 0.324, 24.228], [7.471, 1.578, 22.647], [0.107, 7.853, 15.083], [0.473, 0.323, 24.229], [5.728, 9.677, 24.65], [2.223, 4.427, 24.652], [5.547, 4.322, 19.0], [0.756, 10.412, 19.669], [7.476, 9.358, 22.831], [5.73, 7.974, 21.03], [5.724, 9.39, 19.396], [6.078, 2.374, 18.053], [5.718, 1.621, 24.601], [7.5, 9.16, 14.404], [2.221, 6.869, 24.59], [0.599, 6.565, 20.501], [5.723, 6.872, 24.592], [3.972, 5.576, 24.221], [7.506, 6.603, 20.435], [3.969, 4.103, 22.832], [9.221, 9.675, 24.653], [9.224, 1.619, 24.601], [2.286, 9.182, 19.079], [5.768, 0.369, 20.793], [7.428, 5.673, 16.407], [2.22, 1.617, 24.603], [9.241, 9.366, 19.49], [5.72, 4.431, 24.647], [4.132, 1.682, 20.528], [2.219, 2.448, 21.109], [9.377, 9.392, 17.319], [2.221, 2.986, 23.127], [0.472, 6.828, 22.637], [3.973, 6.829, 22.637], [2.225, 9.674, 24.648], [5.865, 2.875, 20.754], [9.225, 6.87, 24.594], [4.011, 5.616, 18.625], [7.573, 0.076, 18.995], [0.473, 1.576, 22.645], [1.384, 0.705, 17.035], [5.678, 4.624, 16.871], [9.221, 2.988, 23.126], [3.994, 6.672, 20.483], [3.97, 1.577, 22.645], [5.726, 8.24, 23.118], [0.351, 7.971, 19.012], [3.975, 0.324, 24.228], [3.977, 9.356, 22.834], [0.848, 3.526, 19.53], [7.54, 1.437, 20.484], [0.473, 4.103, 22.835], [8.032, 1.193, 13.53], [0.48, 7.376, 16.787], [9.278, 7.92, 21.019], [5.412, 2.564, 12.229], [2.296, 5.356, 20.764], [10.182, 1.066, 16.619], [9.671, 4.104, 18.429], [1.295, 4.067, 12.308], [6.994, 7.552, 16.568], [4.685, 0.921, 11.231], [2.286, 3.838, 20.232], [7.376, 7.797, 13.595], [2.199, 8.013, 20.892], [3.406, 10.415, 11.985], [2.534, 4.428, 17.379], [5.878, 2.574, 16.134], [8.349, 1.114, 16.318], [7.439, 4.101, 14.901], [5.638, 9.767, 17.475], [0.48, 3.401, 16.949], [9.075, 2.843, 20.989], [10.463, 0.981, 14.504], [5.087, 2.897, 14.598], [3.593, 0.179, 19.397], [9.606, 1.856, 18.696], [3.074, 2.345, 10.994], [7.698, 6.426, 14.288], [2.075, 8.504, 17.18]]}, "structure_after_r2SCAN": {"cell_angstrom": [10.5, 10.5, 30.0], "elements": "O O O Si O Si O Si O O O Si Si O Si O Si O O Si O O O Si Si O O O Si Si O Si O Si O Si O Si O Si O O Si O Si O O O O Si O O O O O O O O O O Si O Si O Si O O O O O Si O O O O O Hf O Hf Hf Hf Hf O O O O Hf O O Hf O O Hf O O Hf O O Hf O O O Hf O O O O Hf O Hf Hf O O O Hf O Hf O Hf O Hf O O Hf O O O O O O O O O O Hf Hf O Hf O Hf O O Hf O O U O O O U U O O U Be Be O O U U O O O O O O O O O O O O", "tags": "0001011001011100000101101101110001101010100110110100101011000011010100011111211122112121222222122211211121212212221112121112222121121121221221121111111111111111111111111111", "positions_angstrom": [[5.747, 2.725, 7.691], [1.735, 3.892, 5.722], [0.318, 4.396, 7.869], [6.236, 3.102, 9.181], [6.294, 5.914, 7.551], [5.21, 4.163, 11.714], [2.078, 4.417, 9.886], [0.259, 4.372, 6.241], [9.318, 0.576, 5.461], [6.411, 4.983, 12.404], [5.131, 6.697, 5.455], [9.604, 9.813, 10.741], [0.663, 4.976, 9.337], [3.725, 4.729, 12.022], [8.843, 1.992, 6.121], [10.344, 5.91, 5.838], [7.461, 5.685, 8.653], [9.013, 8.357, 6.1], [1.593, 8.544, 7.825], [6.933, 8.12, 10.616], [6.5, 4.325, 5.5], [5.572, 8.884, 9.958], [9.675, 10.208, 12.313], [5.953, 2.95, 6.102], [1.405, 8.079, 9.369], [6.811, 7.949, 12.179], [3.918, 0.04, 8.687], [10.013, 4.457, 10.382], [10.104, 3.959, 11.939], [4.195, 8.859, 9.081], [9.634, 3.344, 5.631], [9.035, 6.769, 6.302], [1.346, 0.962, 8.493], [2.471, 3.896, 11.376], [5.598, 10.475, 12.75], [6.416, 5.857, 5.922], [0.398, 8.948, 10.282], [2.049, 9.017, 6.342], [6.24, 1.676, 9.946], [10.226, 0.905, 8.524], [7.127, 6.658, 9.905], [4.352, 7.884, 7.794], [3.193, 3.701, 6.45], [0.821, 6.582, 9.347], [7.609, 5.096, 13.482], [0.735, 9.336, 5.485], [2.937, 8.246, 9.913], [9.356, 6.105, 17.048], [9.304, 1.963, 7.69], [6.655, 0.214, 13.903], [8.743, 6.346, 7.875], [9.842, 10.011, 7.797], [9.745, 2.41, 12.195], [4.4, 3.028, 5.537], [8.235, 9.06, 10.316], [3.531, 5.275, 6.931], [5.279, 4.083, 10.08], [8.197, 3.778, 17.173], [7.236, 1.981, 5.786], [2.794, 10.474, 6.45], [9.833, 9.723, 6.197], [7.792, 6.409, 5.347], [9.426, 1.114, 13.108], [1.941, 6.0, 16.19], [3.943, 6.858, 6.558], [9.69, 0.769, 10.016], [7.516, 4.09, 8.97], [9.056, 4.855, 12.8], [2.828, 7.73, 5.744], [3.059, 2.506, 7.573], [2.815, 0.906, 7.802], [3.59, 3.443, 19.396], [9.124, 0.398, 20.977], [4.0, 8.268, 19.184], [5.632, 5.643, 20.648], [7.475, 8.235, 19.254], [0.454, 5.694, 24.264], [6.024, 0.748, 15.32], [7.234, 9.673, 16.621], [0.229, 1.832, 20.527], [2.204, 8.358, 23.16], [7.452, 5.695, 24.264], [7.377, 5.378, 18.873], [3.473, 3.376, 16.682], [7.454, 6.947, 22.681], [1.008, 5.885, 18.48], [9.203, 8.358, 23.163], [9.397, 5.625, 20.285], [7.451, 4.223, 22.877], [5.7, 3.107, 23.167], [0.452, 9.473, 22.877], [9.201, 4.547, 24.692], [7.454, 0.442, 24.27], [7.451, 1.696, 22.689], [-0.088, 7.905, 15.132], [0.453, 0.441, 24.271], [5.707, 9.795, 24.692], [2.203, 4.545, 24.694], [5.497, 4.443, 18.996], [0.703, 10.607, 19.614], [7.455, 9.476, 22.873], [5.699, 8.09, 21.07], [5.696, 9.481, 19.454], [5.944, 2.54, 17.993], [5.698, 1.739, 24.643], [7.289, 9.293, 14.466], [2.201, 6.987, 24.632], [0.572, 6.702, 20.569], [5.702, 6.99, 24.634], [3.951, 5.694, 24.263], [7.491, 6.706, 20.504], [3.949, 4.221, 22.874], [9.201, 9.793, 24.695], [9.204, 1.737, 24.643], [2.246, 9.335, 19.139], [5.758, 0.497, 20.807], [7.46, 5.862, 16.317], [2.2, 1.735, 24.645], [9.215, 9.494, 19.518], [5.7, 4.549, 24.689], [4.122, 1.816, 20.572], [2.192, 2.565, 21.151], [9.395, 9.568, 17.332], [2.2, 3.104, 23.169], [0.452, 6.946, 22.679], [3.953, 6.947, 22.679], [2.205, 9.792, 24.69], [5.868, 2.997, 20.751], [9.205, 6.988, 24.636], [3.95, 5.735, 18.618], [7.532, 0.17, 18.985], [0.452, 1.694, 22.687], [1.322, 1.07, 16.98], [5.744, 4.863, 16.883], [9.201, 3.106, 23.168], [3.951, 6.784, 20.524], [3.95, 1.696, 22.687], [5.705, 8.358, 23.16], [0.327, 8.117, 19.05], [3.955, 0.442, 24.27], [3.957, 9.474, 22.876], [0.872, 3.614, 19.482], [7.528, 1.555, 20.506], [0.453, 4.221, 22.877], [7.838, 1.208, 13.441], [0.415, 7.586, 16.834], [9.271, 8.058, 21.058], [5.352, 2.612, 12.196], [2.263, 5.468, 20.798], [10.091, 1.261, 16.619], [9.505, 4.268, 18.464], [1.174, 4.138, 12.341], [7.098, 7.712, 16.607], [4.596, 1.003, 11.202], [2.256, 3.936, 20.284], [7.245, 7.959, 13.604], [2.155, 8.15, 20.943], [3.335, 10.282, 11.5], [2.351, 4.621, 17.521], [5.806, 2.852, 16.071], [8.261, 1.235, 16.325], [7.396, 4.217, 14.838], [5.565, 9.783, 17.521], [0.338, 3.643, 16.962], [9.062, 2.973, 21.036], [10.274, 1.135, 14.496], [4.97, 3.191, 14.552], [3.546, 0.315, 19.47], [9.455, 2.059, 18.745], [2.927, 2.357, 11.183], [7.584, 6.56, 14.252], [1.96, 8.794, 17.208]]}, "run_times": ["melt and quench of 2 cells with the learned potential PET-MAD, 64 runs (172 atoms): 2,895 to 4,950 s each on 4 vCPUs (AMD EPYC, Intel Xeon).", "r²SCAN relaxation, 128 runs (172 atoms): 465 to 4,455 s each on 16 vCPUs (AMD EPYC, Intel Xeon).", "HSE06 single point, 4 runs (172 atoms): 569 to 924 s each on 16 vCPUs (AMD EPYC)."]}